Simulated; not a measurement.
{"formula": "MnSnMoO6", "space_group": "P4_2nm", "property": "orbital make-up of the electronic states", "method": {"name": "r²SCAN+U (U = 1.7 eV on Mn and 2.7 eV on Mo), with Löwdin's projections of the states", "program": "our DFT code", "known_error": "In our tests on eleven compounds of Cr to Ni, VASP's U, which acts on other orbitals than our DFT code's, gave the d states 1 to 9 points more of the valence edge, in one made the lowest empty state another band's, and moved the d states' centre up by up to 0.4 eV and the anion's p down by up to 0.6 in the five where those were compared, while another choice of orbitals often changes a share by 10 to 60% of itself."}, "notes": ["Our DFT code projects the states on free atoms' orbitals, made orthogonal by Löwdin's method, and our own script averages over energy, so counts and shares are approximate.", "A shell's centre is the mean energy of the middle 80% of its filled states, over all its element's atoms, and its marks are the means around their 10% and 90% points. Its count includes its share of the bonds, so a formally empty shell has one too.", "What a shell has below the lowest energy that is counted, as in the 2s bands of N, O and F, is left out, so its count can be short.", "Energies are from the valence-band top, and states are counted down to −12 eV, or −17 for Sn 5s. A shell may have gaps between its marks, so its centre is a mean and needn't be a level. Weight in a distant band can pull a mark far out, and the centre too.", "The U lowers the filled states of the shell that it acts on and raises the empty ones, so these figures depend on its size.", "The shares of the highest filled and the lowest empty state are means over any states that are degenerate with them. Those within 0.3 eV can differ, since a flatter band nearby can outweigh that state.", "The rest of the states lies in shells that aren't named, such as most elements' outer s, or in no orbital, as between the atoms. Most metals' empty p shells aren't projected on, so their neighbours' counts and shares take in part of that weight.", "These states are calculated without spin–orbit coupling, which would split Sn 5p.", "The remaining notes are on the crystal's structure and ground state.", "The gap in r²SCAN+U may be too narrow, but a U on Mo or W can also open a gap in a crystal that is really a metal.", "r²SCAN+U can choose the wrong magnetic order, or give one to a crystal that really has none."], "caution": "The crystal's structure or ground state is in some doubt; see the notes after the results.", "values": {"filled_shells": {"Mn 3d": {"electrons_per_atom": 4.9, "centre_eV": -3.78, "lower_mark_eV": -5.9, "upper_mark_eV": -1.1}, "Sn 5s": {"electrons_per_atom": 0.6, "centre_eV": -7.47, "lower_mark_eV": -8.3, "upper_mark_eV": -3.7}, "Sn 5p": {"electrons_per_atom": 0.8, "centre_eV": -5.22, "lower_mark_eV": -6.8, "upper_mark_eV": -2.7}, "Mo 4d": {"electrons_per_atom": 3.4, "centre_eV": -4.46, "lower_mark_eV": -6.9, "upper_mark_eV": -0.9}, "O 2p": {"electrons_per_atom": 5.0, "centre_eV": -3.6, "lower_mark_eV": -6.4, "upper_mark_eV": -1.6}}, "shares_within_0.3_eV_of_the_valence_band_top_percent": {"O 2p": 50, "Mn 3d": 38, "Mo 4d": 6, "Sn 5p": 1, "the rest": 5}, "shares_within_0.3_eV_of_the_conduction_band_bottom_percent": {"Mn 3d": 42, "O 2p": 32, "Mo 4d": 16, "Sn 5p": 2, "Sn 5s": 1, "the rest": 8}, "shares_of_the_highest_filled_state_percent": {"O 2p": 55, "Mn 3d": 39, "Mo 4d": 2, "the rest": 4}, "shares_of_the_lowest_empty_state_percent": {"Mn 3d": 60, "O 2p": 27, "Mo 4d": 2, "Sn 5p": 1, "the rest": 8}, "other_spins_edge_below_the_valence_band_top_eV": 0.92, "other_spins_edge_above_the_conduction_band_bottom_eV": 1.28, "top_and_bottom_have_opposite_spins": false}, "structure": {"cell": {"a": 4.595, "c": 9.543}, "sites": [["Mn", "2a", 0, 0, 0], ["Sn", "2a", 0, 0, 0.3335], ["Mo", "2a", 0, 0, 0.6673], ["O", "4c", 0.1909, 0.1909, 0.8275], ["O", "4c", 0.2012, 0.2012, 0.5035], ["O", "4c", 0.2068, 0.2068, 0.1668]], "relaxed_in": "r²SCAN+U (U = 1.7 eV on Mn and 2.7 eV on Mo)", "starting_structure": "a calculated one from the Alexandria database"}, "ground_state": {"method": "r²SCAN+U", "program": "our DFT code", "energy_above_hull_meV_per_atom": 69, "magnetic_order": "ferromagnetic"}, "notes_on_the_results": {"notes": ["The remaining notes are on the crystal's structure and ground state.", "The electrons with a U may settle in several states, and this is the lowest that a search found in this cell."]}, "run_times": {"this_property": ["Our DFT code, r²SCAN+U single point with density of states (18 atoms, 147 k-points, 864-point k-mesh for the density of states, spin-polarised): 57 s on 16 vCPUs (AMD EPYC)."]}}